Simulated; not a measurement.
{"series": "Responses to fields and strains: HfO2 with 2 In on cation sites and 1 anion vacancy, in a cell of 32 formula units, as a (111) film", "what_changes": "the strain", "about": "These values are gathered from the members' own records, and the series may have further members that aren't given here. A pair of members is compared in the methods that have both. The methods disagree on it if two put it in opposite orders, each by more than any stated margin, and it's otherwise too close to tell if one is within that margin. Signs are counted likewise. A percentage is null where the mean size is within the margin. Agreement between methods doesn't show that they're right.", "quantities": [{"quantity": "the polar phase's static permittivity normal to the film", "methods_and_checks": ["DFT, for one domain at 0 K, from structures that the learned potential PET-MAD proposed. Each functional has its own relaxations. Against measurements, the static permittivity of stress-free cells in r²SCAN+rVV10 had errors of −31 to +145% (8 values) in HfO2 and its alloys and −11 to +27% (6 values) in ZrO2 and its alloys."], "members": [{"member": "-2%", "r²SCAN+rVV10": 21.1, "r²SCAN": 21.8, "PBEsol": 22.6, "LDA": 21.3}, {"member": "0%", "r²SCAN+rVV10": 20.5, "r²SCAN": 21.1, "PBEsol": 21.8, "LDA": 20.7}, {"member": "2%", "r²SCAN+rVV10": 21.1, "r²SCAN": 22.0, "PBEsol": 22.5, "LDA": 21.2}], "agreement": {"margin": 0.2, "all methods": {"on_each_member's_sign": {"agree": 3, "disagree": 0}, "on_each_pair's_order": {"agree": 2, "disagree": 0, "too_close_to_tell": 1}}, "r²SCAN against r²SCAN+rVV10": {"on_each_member's_sign": {"agree": 3, "disagree": 0}, "on_each_pair's_order": {"agree": 2, "disagree": 0, "too_close_to_tell": 1}, "mean_difference": 0.733, "mean_absolute_difference_as_percent_of_the_mean_size": 3.5, "mean_absolute_difference_in_changes_between_members_as_percent_of_their_mean_size": 50.0}, "PBEsol against r²SCAN+rVV10": {"on_each_member's_sign": {"agree": 3, "disagree": 0}, "on_each_pair's_order": {"agree": 2, "disagree": 0, "too_close_to_tell": 1}, "mean_difference": 1.4, "mean_absolute_difference_as_percent_of_the_mean_size": 6.7, "mean_absolute_difference_in_changes_between_members_as_percent_of_their_mean_size": 33.3}, "LDA against r²SCAN+rVV10": {"on_each_member's_sign": {"agree": 3, "disagree": 0}, "on_each_pair's_order": {"agree": 2, "disagree": 0, "too_close_to_tell": 1}, "mean_difference": 0.167, "mean_absolute_difference_as_percent_of_the_mean_size": 0.8, "mean_absolute_difference_in_changes_between_members_as_percent_of_their_mean_size": 16.7}}}, {"quantity": "the polar phase's e33, in C/m²", "methods_and_checks": ["DFT, for one domain at 0 K, from structures that the learned potential PET-MAD proposed. Each functional has its own relaxations. Signs are for an axis along the polarisation, as counted from the fluorite structure. This quantity wasn't checked against measurements in HfO2 or ZrO2."], "members": [{"member": "-2%", "r²SCAN+rVV10": -1.5, "r²SCAN": -1.34, "PBEsol": -1.45, "LDA": -1.63}, {"member": "0%", "r²SCAN+rVV10": -1.22, "r²SCAN": -1.13, "PBEsol": -1.18, "LDA": -1.3}, {"member": "2%", "r²SCAN+rVV10": -1.3, "r²SCAN": -1.4, "PBEsol": -1.27, "LDA": -1.24}], "agreement": {"margin": 0.015, "all methods": {"on_each_member's_sign": {"agree": 3, "disagree": 0}, "on_each_pair's_order": {"agree": 1, "disagree": 2}}, "r²SCAN against r²SCAN+rVV10": {"on_each_member's_sign": {"agree": 3, "disagree": 0}, "on_each_pair's_order": {"agree": 2, "disagree": 1}, "mean_difference": 0.05, "mean_absolute_difference_as_percent_of_the_mean_size": 8.7, "mean_absolute_difference_in_changes_between_members_as_percent_of_their_mean_size": 92.9}, "PBEsol against r²SCAN+rVV10": {"on_each_member's_sign": {"agree": 3, "disagree": 0}, "on_each_pair's_order": {"agree": 3, "disagree": 0}, "mean_difference": 0.04, "mean_absolute_difference_as_percent_of_the_mean_size": 3.0, "mean_absolute_difference_in_changes_between_members_as_percent_of_their_mean_size": 7.1}, "LDA against r²SCAN+rVV10": {"on_each_member's_sign": {"agree": 3, "disagree": 0}, "on_each_pair's_order": {"agree": 2, "disagree": 1}, "mean_difference": -0.05, "mean_absolute_difference_as_percent_of_the_mean_size": 6.7, "mean_absolute_difference_in_changes_between_members_as_percent_of_their_mean_size": 67.9}}}, {"quantity": "the polar phase's d33 with its plane clamped, in pm/V", "methods_and_checks": ["DFT, for one domain at 0 K, from structures that the learned potential PET-MAD proposed. Each functional has its own relaxations. Signs are for an axis along the polarisation, as counted from the fluorite structure. This quantity wasn't checked against measurements in HfO2 or ZrO2."], "members": [{"member": "-2%", "r²SCAN+rVV10": -2.59, "r²SCAN": -2.91, "PBEsol": -2.66, "LDA": -2.23}, {"member": "0%", "r²SCAN+rVV10": -1.64, "r²SCAN": -1.9, "PBEsol": -1.66, "LDA": -1.31}, {"member": "2%", "r²SCAN+rVV10": -0.6, "r²SCAN": -0.96, "PBEsol": -0.58, "LDA": -0.14}], "agreement": {"margin": 0.05, "all methods": {"on_each_member's_sign": {"agree": 3, "disagree": 0}, "on_each_pair's_order": {"agree": 3, "disagree": 0}}, "r²SCAN against r²SCAN+rVV10": {"on_each_member's_sign": {"agree": 3, "disagree": 0}, "on_each_pair's_order": {"agree": 3, "disagree": 0}, "mean_difference": -0.313, "mean_absolute_difference_as_percent_of_the_mean_size": 19.5, "mean_absolute_difference_in_changes_between_members_as_percent_of_their_mean_size": 5.0}, "PBEsol against r²SCAN+rVV10": {"on_each_member's_sign": {"agree": 3, "disagree": 0}, "on_each_pair's_order": {"agree": 3, "disagree": 0}, "mean_difference": -0.0233, "mean_absolute_difference_as_percent_of_the_mean_size": 2.3, "mean_absolute_difference_in_changes_between_members_as_percent_of_their_mean_size": 4.5}, "LDA against r²SCAN+rVV10": {"on_each_member's_sign": {"agree": 3, "disagree": 0}, "on_each_pair's_order": {"agree": 3, "disagree": 0}, "mean_difference": 0.383, "mean_absolute_difference_as_percent_of_the_mean_size": 23.8, "mean_absolute_difference_in_changes_between_members_as_percent_of_their_mean_size": 6.5}}}, {"quantity": "the tetragonal phase's static permittivity normal to the film, with its fourfold axis at about 55° to the film's normal", "methods_and_checks": ["DFT, for one domain at 0 K, from structures that the learned potential PET-MAD proposed. Each functional has its own relaxations. Against measurements, the static permittivity of stress-free cells in r²SCAN+rVV10 had errors of −31 to +145% (8 values) in HfO2 and its alloys and −11 to +27% (6 values) in ZrO2 and its alloys."], "members": [{"member": "-2%", "note": "In every method the tetragonal cell has distorted with the cell's own period, and only 4% of the Hf and Zr that could have eight bonds keep them. That can halve its permittivity.", "r²SCAN+rVV10": 17.6, "r²SCAN": 17.3, "PBEsol": 18.0, "LDA": 18.4}, {"member": "0%", "note": "In every method the tetragonal cell has distorted with the cell's own period, and only 53% of the Hf and Zr that could have eight bonds keep them. That can halve its permittivity.", "r²SCAN+rVV10": 31.0, "r²SCAN": 32.1, "PBEsol": 32.3, "LDA": 30.0}, {"member": "2%", "note": "In every method the tetragonal cell has distorted with the cell's own period, and only 19 to 42% of the Hf and Zr that could have eight bonds keep them. That can halve its permittivity.", "r²SCAN+rVV10": 27.1, "r²SCAN": 33.3, "PBEsol": 28.8, "LDA": 26.7}], "agreement": {"margin": 0.3, "all methods": {"on_each_member's_sign": {"agree": 3, "disagree": 0}, "on_each_pair's_order": {"agree": 2, "disagree": 1}}, "r²SCAN against r²SCAN+rVV10": {"on_each_member's_sign": {"agree": 3, "disagree": 0}, "on_each_pair's_order": {"agree": 2, "disagree": 1}, "mean_difference": 2.33, "mean_absolute_difference_as_percent_of_the_mean_size": 10.0, "mean_absolute_difference_in_changes_between_members_as_percent_of_their_mean_size": 48.5}, "PBEsol against r²SCAN+rVV10": {"on_each_member's_sign": {"agree": 3, "disagree": 0}, "on_each_pair's_order": {"agree": 3, "disagree": 0}, "mean_difference": 1.13, "mean_absolute_difference_as_percent_of_the_mean_size": 4.5, "mean_absolute_difference_in_changes_between_members_as_percent_of_their_mean_size": 9.7}, "LDA against r²SCAN+rVV10": {"on_each_member's_sign": {"agree": 3, "disagree": 0}, "on_each_pair's_order": {"agree": 3, "disagree": 0}, "mean_difference": -0.2, "mean_absolute_difference_as_percent_of_the_mean_size": 2.9, "mean_absolute_difference_in_changes_between_members_as_percent_of_their_mean_size": 13.4}}}, {"quantity": "the monoclinic phase's static permittivity normal to the film, with its long axis (when stress-free) at about 55° to the film's normal, its twofold axis at about 55° to the film's normal and the normal within its acute angle", "methods_and_checks": ["DFT, for one domain at 0 K, from structures that the learned potential PET-MAD proposed. Each functional has its own relaxations. Against measurements, the static permittivity of stress-free cells in r²SCAN+rVV10 had errors of −31 to +145% (8 values) in HfO2 and its alloys and −11 to +27% (6 values) in ZrO2 and its alloys."], "members": [{"member": "-2%", "note": "In every method the monoclinic cell lies 28 to 32% of the way from the pure phase to the tetragonal phase, so its permittivity can be far from an undistorted one's.", "r²SCAN+rVV10": 19.9, "r²SCAN": 20.1, "PBEsol": 20.6, "LDA": 20.0}, {"member": "0%", "note": "In r²SCAN+rVV10 the monoclinic cell lies 25% of the way from the pure phase to the polar phase, so its permittivity can be far from an undistorted one's.", "r²SCAN+rVV10": 20.6, "r²SCAN": 20.9, "PBEsol": 21.2, "LDA": 20.3}], "agreement": {"margin": 0.2, "all methods": {"on_each_member's_sign": {"agree": 2, "disagree": 0}, "on_each_pair's_order": {"agree": 1, "disagree": 0}}, "r²SCAN against r²SCAN+rVV10": {"on_each_member's_sign": {"agree": 2, "disagree": 0}, "on_each_pair's_order": {"agree": 1, "disagree": 0}, "mean_difference": 0.25, "mean_absolute_difference_as_percent_of_the_mean_size": 1.2, "mean_absolute_difference_in_changes_between_members_as_percent_of_their_mean_size": 14.3}, "PBEsol against r²SCAN+rVV10": {"on_each_member's_sign": {"agree": 2, "disagree": 0}, "on_each_pair's_order": {"agree": 1, "disagree": 0}, "mean_difference": 0.65, "mean_absolute_difference_as_percent_of_the_mean_size": 3.2, "mean_absolute_difference_in_changes_between_members_as_percent_of_their_mean_size": 14.3}, "LDA against r²SCAN+rVV10": {"on_each_member's_sign": {"agree": 2, "disagree": 0}, "on_each_pair's_order": {"agree": 1, "disagree": 0}, "mean_difference": -0.1, "mean_absolute_difference_as_percent_of_the_mean_size": 1.0, "mean_absolute_difference_in_changes_between_members_as_percent_of_their_mean_size": 57.1}}}]}